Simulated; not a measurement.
{"formula": "K3AlAs2", "space_group": "P-1", "property": "point defect", "of": {"defect": "C on As's site", "site": ["As", "2i", 0.3661, 0.2797, 0.646]}, "method": {"name": "r²SCAN+rVV10 supercell at one k-point, searched from several starting structures in PBEsol, corrected for its size, and set against HSE06's band edges", "program": "VASP 6.6.1, with our DFT code for the band edges and the permittivity, and pydefect 0.10.1 for the correction", "known_error": "Twenty-four acceptors' levels were 0.26 eV from measured ones on average, and mostly too deep; formation energies were 0.5 eV off for Schottky and Frenkel pairs, nearly all in halides, and a like calculation of neutral oxygen vacancies was 0.8 eV off."}, "notes": ["Only the nearest neighbours are listed, so longer bonds may be left out."], "caution": "Some of these results are doubtful; see the notes after them.", "values": {"host_band_gap_eV": 1.16, "stable_charges": [2, 0], "further_charges_may_be_stable": true, "transition_levels": [{"charges": "+2/0", "above_valence_band_eV": 0.47, "below_conduction_band_eV": 0.69}], "formation_energy_with_fermi_level_at_valence_band_top_eV": {"+3": 2.27, "+2": 1.86, "+1": 2.41, "0": 2.8, "-1": 3.98}, "formation_energy_with_fermi_level_in_mid_gap_eV": 2.8, "growth_for_these_energies": {"favours_the_defect": "most", "chemical_potentials_from_elements_at_0_K_eV": {"C": -0.03, "As": -1.5}, "in_equilibrium_with": ["solid K₆AlAs₃ (structure by analogy)", "solid Al₄C₃ from the Materials Project", "solid KC₈ from the Materials Project"]}, "unpaired_electrons": {"+2": 1, "0": 1}}, "structure": {"cell": {"a": 8.983, "b": 12.05, "c": 15.443, "alpha": 96.96, "beta": 106.77, "gamma": 108}, "sites": [["K", "2i", 0.0122, 0.2611, 0.317], ["K", "2i", 0.0182, 0.101, 0.6941], ["K", "2i", 0.0698, 0.3923, 0.5897], ["K", "2i", 0.1531, 0.5812, 0.9757], ["K", "2i", 0.1701, 0.0747, 0.1562], ["K", "2i", 0.2157, 0.5809, 0.257], ["K", "2i", 0.3061, 0.8743, 0.9796], ["K", "2i", 0.3323, 0.7443, 0.6179], ["K", "2i", 0.3847, 0.3994, 0.8519], ["K", "2i", 0.3994, 0.8793, 0.4155], ["K", "2i", 0.4198, 0.0698, 0.7543], ["K", "2i", 0.4643, 0.4178, 0.3086], ["Al", "2i", 0.0867, 0.2318, 0.9468], ["Al", "2i", 0.1683, 0.1109, 0.5098], ["Al", "2i", 0.4173, 0.3559, 0.5088], ["Al", "2i", 0.4287, 0.2815, 0.0771], ["As", "2i", 0.1337, 0.9061, 0.54], ["As", "2i", 0.172, 0.7942, 0.1586], ["As", "2i", 0.2269, 0.373, 0.0948], ["As", "2i", 0.2775, 0.1284, 0.9315], ["As", "2i", 0.2852, 0.5112, 0.4614], ["As", "2i", 0.3023, 0.6635, 0.8147], ["As", "2i", 0.3071, 0.1582, 0.3916], ["As", "2i", 0.3661, 0.2797, 0.646]], "relaxed_in": "r²SCAN+rVV10", "starting_structure": "a measured one from the Crystallography Open Database"}, "ground_state": {"method": "r²SCAN+rVV10", "program": "our DFT code", "energy_above_hull_meV_per_atom": 0, "magnetic_order": "none"}, "notes_on_the_results": {"notes": ["Charges from +3 to −1 were calculated, in a supercell of 96 atoms whose images lie 12.6 Å apart. There, at one mean-value k-point, away from Γ, VASP relaxed 20 defect structures with PBEsol, and then, with r²SCAN+rVV10, the best at each charge that the defect held. A relaxation stops, often at its first step in the second functional, once it is predicted to gain under 4 meV more in the first or 8 meV in the second, and that gain is counted. One that runs out of steps may have up to 50 meV left. The size correction (after Kumagai and Oba) uses a static permittivity of 9.0 to 13.5 by axis. Of three sites it is on the one that is lowest at a charge of −1, by 0.22 and 0.39 eV in PBEsol. Its other charges were started only there, and on another site its levels may differ. Of the eight sites that As has, only three were calculated.", "Aligned by the mean electrostatic potential, HSE06's valence-band top lies 0.24 eV below r²SCAN+rVV10's, and its conduction-band bottom 0.10 eV above r²SCAN+rVV10's, whose gap is 0.81 eV with the supercell's settings. Unless it is said below, a deep level stays put while those edges move, so its depth changes by that edge's shift.", "The level (+2/0) takes more than one electron at once, but there the charge +1 lies 0.08 eV higher, so near that a negative U isn't shown. No negative state was found to be stable in the gap (though the crossing (0/−1) lies only 0.03 eV inside the conduction band).", "At a charge of 0, with one unpaired electron and 64% of the atoms' spin on one C, it has 2 Al at 2.02 Å and 6 K at 3.09 to 3.54 Å, where As had 2 Al at 2.51 Å and 7 K at 3.26 to 3.54 Å (of which 1 K is now 3.80 Å away), and lies 0.4 Å off the site. At a charge of +2, with one unpaired electron and 58% of the atoms' spin on one C, it has 2 Al at 1.92 Å, 1 As at 2.09 Å and 2 K at 3.00 to 3.47 Å, where As had 2 Al at 2.51 Å and 7 K at 3.26 to 3.54 Å (of which 5 K are now 4.17 to 5.08 Å away), and lies 1.6 Å off the site, and one K atom has moved 1.0 Å away from the defect's site.", "At a charge of +1 it or the atoms near it can rearrange, but the best such structure that was found misses being stable by 0.08 eV where it comes nearest: it has 2 Al at 1.92 Å, 1 As at 2.33 Å and 3 K at 2.94 to 3.45 Å, where As had 2 Al at 2.51 Å and 7 K at 3.26 to 3.54 Å (of which 4 K are now 4.09 to 4.81 Å away), and lies 1.3 Å off the site, and one K atom has moved 1.0 Å away from the defect's site.", "Another form of this crystal is 3 meV per atom lower, so this one may be unstable to a distortion that this supercell can't hold.", "The remaining notes are on the crystal's structure and ground state.", "At its size, the gap in r²SCAN+rVV10 is typically 20 to 40% too narrow, by our tests, and can be under half the real one."]}, "run_times": {"this_property": ["Our DFT code, r²SCAN single point, 2 runs (48 atoms): 19 s (8 k-points) and 29 s (30 k-points) on 16 vCPUs.", "Our DFT code, r²SCAN single point with band energies, 3 runs (48 atoms, 18 k-points): from 20 s (bands at 7 k-points) to 2.4 min (bands at 94 k-points) on 16 vCPUs, summing to 3.6 min.", "Our DFT code, HSE06 single point (48 atoms, 4 k-points): 14 min on 32 vCPUs (Intel Xeon).", "Our DFT code, r²SCAN DFPT Γ-point phonons, permittivity and Born charges with their ground state (48 atoms, 18 k-points, further k-points of its own for the field's response): 93 min on 16 vCPUs (Intel Xeon).", "pydefect, finite-size charge corrections, 31 runs: 2 to 6 s each on 4 vCPUs, summing to 81 s.", "Its runs, timed or not, include those on the perfect crystal, and any on an element, but not those behind its hull of competing phases."]}}